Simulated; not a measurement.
{"formula": "RaMn2F6", "space_group": "P-31m", "property": "effective masses", "method": {"name": "r²SCAN+U without spin–orbit coupling or phonons, as the bare bands' conductivity masses, averaged over each edge's carriers at 300 K", "program": "The DFT code and BoltzTraP2 26.3.1"}, "notes": ["A carrier's mass is the harmonic mean over directions.", "The distance to the next band is the least at one k-point, among the states within 0.1 eV of the edge.", "A density-of-states mass is that of one band with both spins which would hold as many carriers.", "The moments are held in their order, which a real crystal may have lost at 300 K. Another order, even of nearly the same energy, can halve or double a heavy mass.", "Values are capped at 50 mₑ. A heavier mass is only rough, and the interpolation's noise can make it far too light.", "These masses can depend strongly on the U, and with the same U two codes differed by a quarter in one of our tests. Real carriers in such a crystal may hop as small polarons, which are left out.", "Coordinates of k are in the reciprocal axes of the conventional cell.", "The remaining notes are on the crystal's structure and ground state.", "Nearly all the compounds of Ra from which the hull is built are copies of like elements' compounds, so a missing competing phase is likelier than usual.", "In our tests on five chlorides and bromides, the gap in r²SCAN with a U was up to 1.5 eV too narrow. We have tested no fluoride, whose gap may be several eV too narrow.", "r²SCAN+U can choose the wrong magnetic order, or give one to a crystal that really has none."], "caution": "Some of these results are doubtful; see the notes after them.", "values": {"electron_mass_mₑ": 0.5, "electron_masses_by_direction_mₑ": {"in the ab plane": 0.49, "along c": 0.51}, "electron_density_of_states_mass_mₑ": 0.31, "effective_density_of_conduction_states_at_300_K_per_cm3": 4.4e+18, "conduction_bottom_at": "Γ", "distance_to_the_next_conduction_band_of_its_spin_eV": 2.91, "distance_to_the_conduction_bottom_of_the_other_spin_eV": 0.58, "hole_mass_mₑ": 13, "hole_masses_by_direction_mₑ": {"in the ab plane": 8.8, "along c": "over 50"}, "hole_density_of_states_mass_mₑ": 11, "effective_density_of_valence_states_at_300_K_per_cm3": 8.6e+20, "valence_top_at": "near k = (0.67, −0.33, 0.13)", "distance_to_the_next_valence_band_of_its_spin_eV": 0.08, "distance_to_the_valence_top_of_the_other_spin_eV": "over 3"}, "structure": {"cell": {"a": 5.629, "c": 5.697}, "sites": [["Ra", "1a", 0, 0, 0], ["Mn", "2d", "1/3", "2/3", 0.5], ["F", "6k", 0.3783, 0, 0.2933]], "relaxed_in": "r²SCAN+U (U = 1.7 eV on Mn)", "starting_structure": "a guess, made by putting other elements into another crystal's structure, with its cell estimated from like compounds, by learned potentials and a fit to DFT's volumes"}, "ground_state": {"method": "r²SCAN+U", "program": "dft", "energy_above_hull_meV_per_atom": 29, "magnetic_order": "ferromagnetic", "kind_of_order_is_decided_in_this_method": false}, "notes_on_the_results": {"notes": ["Holes, whose edge lies at a point near k = (0.67, −0.33, 0.13): 8.83 mₑ in the ab plane and 100 along c, with a harmonic mean of 12.7. Their density-of-states mass, that of one band with both spins which would hold as many carriers as all their valleys do, is 10.6 mₑ. At the edge's own wavevector, the next band of its spin lies 0.40 eV lower. Among the states within 0.1 eV of the edge, that vertical distance falls to about 0.08 eV. The other spin's edge lies about 3.33 eV lower.", "The remaining notes are on the crystal's structure and ground state.", "The magnetic order is undecided, since the lowest states are too close to rank with confidence.", "The gap depends on the order: in r²SCAN+U and on the same k-points, another state, with opposed spins and no net moment, has a gap that is 0.24 eV wider."], "on_the_method": {"known_error": "We have no test on magnets or on bands as narrow as its holes', whose masses depend strongly on the functional and the U, and whose real carriers often hop as small polarons."}}, "run_times": {"this_property": ["r²SCAN+U single point with band energies, 5 runs (9 atoms, 384 k-points, spin-polarised): from 23 s (bands at 54 k-points) to 56 s (bands at 320 k-points) on 16 vCPUs (Intel Xeon), summing to 3.1 min.", "r²SCAN+U single point with band energies (9 atoms, 384 k-points, bands at 1 k-point, spin-polarised): 75 s on 4 vCPUs (Intel Xeon).", "BoltzTraP2, band interpolation and Boltzmann transport (9 atoms, 5 bands, 175 irreducible k-points): 5 s on 4 vCPUs (AMD EPYC).", "Together these used 55 vCPU-minutes."]}}